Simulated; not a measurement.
{"formula": "Co5Zn2SiB2", "space_group": "P4/mbm", "property": "magnetic ground state among collinear orders", "method": {"name": "r²SCAN", "program": "dft", "known_error": "On metals of V to Ni other than oxides and halides in our tests, it told rightly whether a magnet has a net moment or is an antiferromagnet in 82 of 96, made strong magnets' net moments 14% too large on average, and gave moments to 13 of 22 that have no magnetic order. Its competing phases and elements may have used any of our builds. Put on one zero, their energies agreed within 0.13 meV per atom in nine of ten, but about one magnetic run in fifty ended in another state."}, "notes": ["r²SCAN puts the magnetic metals Cr, Fe and Co too low in energy beside many of their compounds, so one that has been made can seem unstable, most of all where that element is among its competing phases."], "structure": {"cell": {"a": 8.584, "c": 2.656}, "sites": [["Co", "2c", 0, 0.5, 0.5], ["Co", "8j", 0.0706, 0.2111, 0.5], ["Zn", "4g", 0.1755, 0.6755, 0], ["Si", "2a", 0, 0, 0], ["B", "4g", 0.3755, 0.8755, 0]], "relaxed_in": "r²SCAN", "starting_structure": "a calculated one from the Alexandria database"}, "values": {"magnetic_order": "none", "kind_of_order_is_decided_in_this_method": true, "net_moment_μB_per_formula_unit": 0.0}, "ground_state": {"method": "r²SCAN", "program": "dft", "energy_above_hull_meV_per_atom": 31}, "notes_on_the_results": {"notes": ["No lower state came from starting with parallel or opposed spins."]}}